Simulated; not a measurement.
{"formula": "Pt4ZnSi3", "space_group": "Pm", "property": "optical response and colour of a metal", "method": {"name": "r²SCAN", "program": "dft", "known_error": "In our tests on 21 metals, its reflectance near 633 nm missed the measured one by 4 percentage points in the median, but by 19 to 28 in copper, TiN and AuAl₂, and in an earlier test by 38 in VN."}, "notes": ["The spectrum is that of independent particles, without local fields or spin–orbit coupling. The free electrons' damping isn't calculated, but taken as 0.1 eV. The transitions between bands are smeared by 0.1 eV, and their lifetimes, which would smooth peaks and dips, are left out.", "A reflectance is a flat surface's at normal incidence, and the colour is that of its mirror reflection in daylight. They and ε are means over polarisations. The film is free-standing and has that mean ε, and the sunlight is AM1.5G. The sphere is far smaller than the wavelength, and a value for a range is a mean over photon energy.", "The lowest plasmon is taken as the first energy at which ε₁ rises through zero with an ε₂ under 2, or under 5 if that zero is sharp. The strongest peak of energy loss can lie far higher. Over 8 eV ε₁ often grazes zero, so the plasmon can be many eV wide, and another zero could have counted. Its energy hasn't been tested against measurement."], "structure": {"cell": {"a": 5.585, "b": 3.512, "c": 6.149, "beta": 89.82}, "sites": [["Pt", "1a", 0, 0, 0], ["Pt", "1a", 0.4914, 0, 0.0827], ["Pt", "1b", 0.0081, 0.5, 0.5856], ["Pt", "1b", 0.4892, 0.5, 0.461], ["Zn", "1a", 0.6865, 0, 0.7002], ["Si", "1a", 0.1837, 0, 0.3658], ["Si", "1b", 0.3335, 0.5, 0.8478], ["Si", "1b", 0.8153, 0.5, 0.2104]], "relaxed_in": "r²SCAN", "starting_structure": "a guess, made by putting other elements into another crystal's structure, and relaxing or resizing it with learned potentials"}, "values": {"unscreened_plasma_energy_of_free_electrons_eV": 4.18, "least_unscreened_plasma_energy_over_polarisations_eV": 3.08, "polarisation_of_plasmon_and_onset": "in the direction in which the crystal conducts best", "lowest_plasmon_eV": 19.59, "interband_onset_eV": null, "reflectance_percent": {"450 nm": 49, "550 nm": 46, "633 nm": 47, "650 nm": 47}, "permittivity_at_633_nm": {"ε1": 11, "ε2": 18}, "interband_ε2": {"0.5 eV": 17, "0.75 eV": 9.6, "1 eV": 9.4, "1.25 eV": 12, "1.5 eV": 15, "2 eV": 18, "3 eV": 19, "5 eV": 10}, "colour_CIELAB": {"L*": 74, "a*": 1, "b*": -2, "C*": 2}, "sunlight_absorbed_by_an_opaque_piece_percent": 51, "daylight_through_a_10_nm_film_percent": 24, "width_of_hyperbolic_range_eV": 0.15, "absorption_of_a_small_sphere_in_water_um2_per_um3": {"400 to 700 nm": 10, "700 to 1350 nm": 5.2}, "mean_interband_ε2_from_800_to_2500_nm": 12}, "ground_state": {"method": "r²SCAN", "program": "dft", "energy_above_hull_meV_per_atom": 0, "magnetic_order": "none"}, "notes_on_the_results": {"notes": ["The free electrons' plasma energy is 4.18 eV (5.6 along b, 3.5 at 15° from a and 3.1 at 14° from c). The plasmon is given for light polarised in the direction in which the crystal conducts best. That polarisation's ε₁ first rises through zero at 1.27 eV, but with an ε₂ of 11 that is too damped to count as a plasmon. The lowest zero that is sharp, or has little loss, is the plasmon at 19.59 eV.", "Up to 8 eV, the mean ε₂ of the transitions between bands has a local peak of 20 at 2.6 eV. For light polarised in the direction in which the crystal conducts best, the ε₂ of the transitions between bands is already over 1 at 0.3 eV, the lowest energy that is looked at, so no onset is given. A clear window, in which it stays under 1 just above the plasmon, is looked for only where the plasmon lies under 5 eV.", "The absorption of a small sphere of it in water has no strong, clear peak between 0.5 and 5 eV, but rises to 49 μm² per μm³ by 5 eV. The sphere's plasmon needs ε₁ near −3.5 and a small ε₂.", "From 0.90 eV to 1.05 eV the crystal is hyperbolic: ε₁ is negative for one polarisation and positive for another, and in both larger in size than ε₂. The loss matters least at 1.00 eV, where ε is −14 + 11i along b and 13 + 9.4i nearly perpendicular to the bc plane. Its lower end is set by the positive ε₁, and just beyond it ε is 8.9 + 9.0i at 16° from a. Its upper end is set by the negative ε₁, and just beyond it ε is −9.8 + 10i along b."]}, "run_times": {"this_property": ["r²SCAN single point with independent-particle optics (8 atoms, 480 k-points, 120-point k-mesh for the optics, 107 bands, k·p interpolation between the k-points): 1.7 min on 4 vCPUs (AMD EPYC)."]}}